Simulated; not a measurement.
{"formula": "CuCrSnSe4", "space_group": "Imma", "property": "magnetocrystalline anisotropy and orbital moments", "method": {"name": "r²SCAN with spin–orbit coupling, in the projected form, by second variation, without the spins' canting", "program": "dft", "known_error": "On insulators with first-row d³ or high-spin d⁵ ions in our tests, it missed the measured anisotropy by up to 0.35 meV per magnetic atom. On eight of those in the DFT code, second variation missed by up to 0.13 meV, which was half of that crystal's measured value, and gave the wrong sign for one with a tiny anisotropy. r²SCAN has no unique form for spins that can tilt. On 60 random magnets with small cells, in the DFT code but with older PAW data and coarser k-meshes, the spin–orbit part in its multicollinear form, which we trust less, differed from the projected form's by a median of 21%, and had the other sign for 6."}, "notes": ["The anisotropy is for 0 K, and includes the dipolar energy. We haven't tested the orbital moments against measurements.", "An element's sites are numbered as they come in the structure.", "The remaining notes are on the crystal's structure and ground state.", "r²SCAN can choose the wrong magnetic order, or give one to a crystal that really has none."], "caution": "The crystal's structure or ground state is in some doubt; see the notes after the results.", "structure": {"cell": {"a": 7.544, "b": 7.666, "c": 10.693}, "sites": [["Cu", "4e", 0, 0.25, 0.6333], ["Cr", "4c", 0.25, 0.25, 0.25], ["Sn", "4a", 0, 0, 0], ["Se", "8h", 0, 0.0213, 0.2509], ["Se", "8i", 0.2475, 0.25, 0.4891]], "relaxed_in": "r²SCAN", "starting_structure": "a calculated one from the Materials Project"}, "values": {"anisotropy_constant_MJ_per_m3": 0.057, "anisotropy_energy_meV_per_magnetic_atom": 0.055, "easy_axis": "c", "hard_axis": "b", "direction_is_clear_of_the_known_error": false, "orbital_moments_μB": {"spins along c": {"Cr": -0.001, "Se1": 0.004, "Se2": 0.003}, "spins along a": {"Cr": -0.01, "Se1": 0.002, "Se2": 0.002}}}, "ground_state": {"method": "r²SCAN", "program": "dft", "energy_above_hull_meV_per_atom": 0, "magnetic_order": "antiferromagnetic"}, "notes_on_the_results": {"notes": ["In the calculated order, spins are parallel out to 3.77 Å, and opposed in all of the Cr–Cr pairs at 6.58 Å and in none at 7.54 Å. The real crystal's pattern can be another.", "Spin–orbit coupling is added to the collinear state by second variation. In r²SCAN the spin moments within atomic spheres are Cr ±2.91, Se1 ±0.07, Se2 ±0.04 μB. Without spin–orbit coupling, and on a rough k-mesh, the gap is about 0.2 eV.", "The easiest direction comes out as c. Spins along a cost 0.055 meV per magnetic atom more, and along b, the hardest, 0.103. The barrier between the first two is K = 0.057 MJ/m³, to within about 0.001 from the k-points and their smearing. In our tests on insulators semilocal functionals have missed by as much as this K, so which direction is easiest is in some doubt.", "In meV per magnetic atom, the energy along a less that along c is made of +0.093 from spin–orbit coupling in second variation and −0.038 from the dipolar fields between the atoms (without a sample's shape). Half the change in each element's spin–orbit energy is Cu −0.008, Cr +0.046, Sn −0.003, Se +0.054. That splits what two elements cause together equally between them, and would add up to the first part if second order were exact.", "Orbital moments are means over a site's atoms, projected on orthogonalised (Löwdin) atomic orbitals, in second variation, and positive where parallel to the atom's spin.", "The dipolar part is summed over the spin density of the run without spin–orbit coupling. It leaves out each atom's field on itself, taking an atom to be all the points that lie nearest to it. With touching spheres as the atoms, it would be −0.037 meV per magnetic atom, in place of −0.038.", "In its projected form, r²SCAN sees the spin density only along the direction that is being tested, so a tilt of the spins away from that direction has no exchange field. Symmetry lets the spins cant when they lie along some of these directions. The projected form leaves out the energy of that canting, which can exceed the whole anisotropy, and reverse its sign. Second variation in the multicollinear form, which includes canting but can also give an ion a false anisotropy, above all one of spin ½, would make the whole energy along a less that along c +0.049 meV per magnetic atom, in place of +0.055.", "The finest k-mesh has 192 points, with a smearing of 0.05 eV. The directions are compared by their free energies at that smearing. The PAW data and the cutoff, of 528 eV, are the defaults of the DFT code.", "The remaining notes are on the crystal's structure and ground state.", "The ground state's band edges weren't searched for again with spin–orbit coupling, so its gap with that may be too wide.", "Calculated moments can open a gap as narrow as this crystal's in one that is really a metal, as r²SCAN's do in TaSe₂, though a real gap may also be wider."]}, "run_times": {"this_property": ["r²SCAN single point (28 atoms, 24 k-points, spin-polarised): 20 s on 16 vCPUs (Intel Xeon).", "NumPy and SciPy, dipolar sum over the spin density: 11 s on 16 vCPUs (Intel Xeon).", "r²SCAN single point with force-theorem magnetic anisotropy, continued from the converged state, 3 runs (28 atoms, 24 k-points, spin-polarised): from 85 s to 5.1 min (192-point k-mesh for the non-self-consistent bands) on 16 vCPUs (Intel Xeon), summing to 10 min.", "Together these used 2.9 vCPU-hours."]}}